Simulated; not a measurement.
{"step": "Ru(C6H6)(tmm)* → Ru(cyclo[CCHCHCHCHCH])(tmm)* + H*", "abbreviations": {"tmm": "trimethylenemethane, C4H6", "C6H6": "benzene, C6H6"}, "face": "Ru(0001)", "about": "Part of a network of reactions for the thermal atomic layer deposition of Ru on itself. The slab was cut from the crystal at rev-vdW-DF2's lattice (a = 2.711, c = 4.276 Å), and is 6.4 Å thick, with its lowest 50% of atoms held. In rev-vdW-DF2's tests of this slab with Cl, CO and an adatom, a finer k-mesh than the energies' moved an energy of adsorption by up to 0.01 eV (0.5%), a wider cell (where the site was the same) by 0.01 eV (0.6%), and more held layers by 0.07 eV (3.3%), where the percentages are of those energies' mean size.", "method": "Plane-wave PAW DFT in our DFT code. rev-vdW-DF2 made the structures and vibrations, from starts that learned potentials proposed, and r²SCAN+rVV10, optB88-vdW and RPBE are single points on those structures. optB88-vdW is close kin to rev-vdW-DF2, so their agreement shows little, and RPBE has no dispersion, so it binds large fragments too weakly. A star marks what is adsorbed. Each fragment is alone in its cell on a clean face, where a film that grows is crowded and rough. Energies are electronic, with no zero-point energy unless they say so. The slab is Ru100, with its lowest 50 atoms held, in a cell of 1.59 nm² by 25 Å, with a dipole correction. Its k-mesh is 2×2 shifted for structures and 3×3 shifted for energies, which are extrapolated from a Gaussian smearing of 0.2 eV. Each energy had a search for lower electronic states. rev-vdW-DF2's also tested for a magnet, and the other methods have spin only where it found one. Wavenumbers are with the slab held still, so by the reduced mass the stretch of a bond to one of its atoms is too low, by up to about half where that atom is much the lighter. Reactants and products are each at their lowest found, and apart, from runs that aren't among those timed here. For a metal complex that any cycle doses, a whole silane, H2, O2, O3 and N2O, that is only among the forms in which it lands from the gas. Free molecules and solids were relaxed in rev-vdW-DF2 too, in cells and meshes of their own, and each method has one cutoff for them and the slab. Atoms count as bonded within 1.22 times the sum of their covalent radii plus 0.1 Å, and hollows of different stacking aren't told apart.", "search": "The learned potential PET-MAD began 18 scans and 40 guesses with the bonds half made, and refined the lowest, which it also tried at 24 other places. Another learned potential climbed from 32 copies of the lowest tops. DFT tried 4 of the lowest paths, and a lower one may exist. Moves between sites and conformers are taken to be faster than the step. One calculator jumped between all these structures, which is the likely cause of any warning on its trajectory's energy.", "known_errors": ["Against 15 barriers of small molecules on Ru, Rh, Ir and NiAl, derived from measurements (three are those of functionals that match molecular beams, one of them RPBE), the mean absolute error was 0.41 eV (46% of the mean size) in rev-vdW-DF2, 0.50 (55%) in r²SCAN+rVV10, 0.35 (39%) in optB88-vdW and 0.16 (18%) in RPBE. On average rev-vdW-DF2 put the 7 from the gas 0.56 eV (77%) too low, the 5 splittings on the surface 0.29 eV (31%) too low and the 3 recombinations 0.28 eV (22%) too high. In rev-vdW-DF2, 29 differences between them of over 0.2 eV (0.87 on average) were 58% off, and 86% had the right sign. So rev-vdW-DF2 missed our pass mark (0.2 eV and 25%, with differences under 50% off and 85% right in sign). RPBE met it. Trends between faces are barely tested. No measured case had a halogen, a precursor or a large ligand, or was on Mo or a silicide.", "In all 26 whole reactions that were checked against tabulated enthalpies (of metal halides, carbonyls and RuO₄), all four methods put the way from the gaseous precursor to the film too far uphill, by a mean 1.6 to 1.9 eV a molecule (47% to 57% of the mean size). Their spread doesn't show this error, and how it's shared among the steps is unknown.", "A random 162 steps were searched again on PET-MAD alone, about three times as hard and from another seed. In rev-vdW-DF2 its top was over 0.1 eV lower (about 14% of a typical barrier) in 24, and that much higher in 11. Only 10 of the lower ones were converged saddles that lead to the products, and those were at most 0.5 eV lower.", "As a test of the program alone, VASP made r²SCAN+rVV10 single points on the same structures for 1099 steps of smaller fragments without spin. Its barriers differed from our DFT code's by a mean 0.004 eV (0.6% of their mean size), and by at most 0.03."], "outcome": "The top is a saddle that was converged on DFT's forces, with a negative curvature along its mode. DFT relaxations from its two sides gave the structures before and after it. Those could stop at 0.05 eV/Å, so either may be a shelf and no true minimum.", "top_above_the_reactants_eV": {"rev-vdW-DF2": 0.7, "r²SCAN+rVV10": 0.69, "optB88-vdW": 0.78, "RPBE": 0.75, "range": "0.09 eV, 12% of their mean size (0.09 eV without RPBE)"}, "top_above_the_free_molecule_eV": {"rev-vdW-DF2": -1.04, "r²SCAN+rVV10": -1.4, "optB88-vdW": -0.86, "RPBE": 0.94, "range": "2.34 eV, 221% of their mean size (0.54 eV without RPBE)", "signs": "differ, but only by RPBE's"}, "reaction_energy_eV": {"rev-vdW-DF2": -3.18, "r²SCAN+rVV10": -3.56, "optB88-vdW": -2.86, "RPBE": -1.95, "range": "1.61 eV, 56% of their mean size (0.70 eV without RPBE)", "signs": "agree"}, "rates": {"about": "By transition-state theory, at kT/h over the highest in free energy of the top and the two sides, with no tunnelling, diffusion or count of equivalent paths. Where two fragments meet, a constant is per site, and is to be multiplied by both coverages. The adsorbate's atoms vibrate harmonically on a rigid slab, with imaginary modes and those under 50 cm⁻¹ raised to that, which understates the entropy of what is loosely bound.", "°C": [200, 300, 400], "forward": {"rev-vdW-DF2_zero_point_change_to_the_top_eV": -0.17, "rev-vdW-DF2_prefactor_over_the_top_at_300_°C_per_s": "1.8e+12", "log10_rate_constant_per_s": {"rev-vdW-DF2": [6.6, 7.6, 8.3], "r²SCAN+rVV10": [6.6, 7.7, 8.4], "optB88-vdW": [5.7, 6.9, 7.7], "RPBE": [6.0, 7.2, 8.0], "range": [0.9, 0.8, 0.7], "range_without_RPBE": [0.9, 0.8, 0.7]}}, "backward": {"rev-vdW-DF2_zero_point_change_to_the_top_eV": 0.11, "rev-vdW-DF2_prefactor_over_the_top_at_300_°C_per_s": "1.6e+14", "log10_rate_constant_per_s": {"rev-vdW-DF2": [-28.4, -20.9, -15.6], "r²SCAN+rVV10": [-32.4, -24.2, -18.4], "optB88-vdW": [-25.9, -18.8, -13.9], "RPBE": [-15.8, -10.5, -6.8], "range": [16.6, 13.7, 11.6], "range_without_RPBE": [6.5, 5.4, 4.5]}}, "from_the_gas": {"about": "Of an ideal gas that is trapped at every collision, and then either leaves or takes this step, on 15 sites a nm².", "collisions_per_site_and_s_at_10_Pa": [5300.0, 4800.0, 4400.0], "log10_chance_per_collision": {"rev-vdW-DF2": [0.0, 0.0, 0.0], "r²SCAN+rVV10": [0.0, 0.0, 0.0], "optB88-vdW": [0.0, 0.0, 0.0], "RPBE": [-12.7, -11.1, -10.0], "range": [12.7, 11.1, 10.0], "range_without_RPBE": [0.0, 0.0, 0.0]}}}, "in_rev-vdW-DF2": {"apart": {"Ru(C6H6)(tmm)*": "C to 1 Ru (×3)", "Ru(cyclo[CCHCHCHCHCH])(tmm)*": "Ru to 4 Ru; C to 1 Ru (×6); C to 2 Ru; H to 1 Ru (×2); C to 3 Ru", "H*": "H to 3 Ru"}, "along_the_path": {"before": {"eV_against_the_top_on_the_structures_mesh": -0.56, "parting_C22–H23_Å": 1.1, "bonded": "C to 1 Ru (×3)"}, "top": {"eV_against_the_top_on_the_structures_mesh": 0.0, "parting_C22–H23_Å": 1.6, "bonded": "C to 1 Ru (×3); C to 3 Ru; H to 1 Ru"}, "after": {"eV_against_the_top_on_the_structures_mesh": -0.59, "parting_C22–H23_Å": 3.02, "bonded": "C to 1 Ru (×3); C to 3 Ru; H to 3 Ru"}}, "at_the_top": {"bonds_to_the_slab_Å": {"C12–Ru(s)": [2.2], "C16–Ru(s)": [2.37], "C20–Ru(s)": [2.2], "C22–Ru(s)": [2.07, 2.37, 2.37], "H23–Ru(s)": [1.69]}, "own_bonds_Å": {"Ru1–C2": 2.17, "Ru1–C5": 2.02, "C2–C5": 1.44, "Ru1–C6": 2.16, "C5–C6": 1.44, "Ru1–C9": 2.17, "C5–C9": 1.44, "Ru1–C12": 2.32, "Ru1–C14": 2.13, "C12–C14": 1.46, "Ru1–C16": 2.31, "C14–C16": 1.46, "Ru1–C18": 2.14, "C16–C18": 1.46, "Ru1–C20": 2.33, "C18–C20": 1.46, "C12–C22": 1.48, "C20–C22": 1.48}, "bader_charge_e": -0.32, "bader_charges_e": {"Ru1": 0.67, "C2": -0.14, "C5": -0.07, "C6": -0.13, "C9": -0.13, "C12": -0.21, "C14": -0.12, "C16": -0.16, "C18": -0.12, "C20": -0.21, "C22": -0.22}, "work_function_eV": {"clean": 5.29, "with_it": 4.45}, "d_band_centre_of_the_bonded_atoms_when_clean_eV": -1.46, "largest_move_of_a_slab_atom_Å": 0.18, "wavenumbers_cm-1": "861i 36 40 71 86 90 117 146 170 178 327 333 366 371 389 410 420 426 429 458 467 550 561 579 739 741 742 752 755 758 765 846 869 878 886 890 906 911 927 930 940 975 1008 1009 1059 1067 1132 1229 1290 1301 1327 1329 1342 1348 1442 1443 1454 1758 3031 3032 3038 3048 3049 3061 3064 3073 3116 3118 3124", "structure_Å": "Ru1 0.00 0.00 4.04; C2 1.37 -0.83 5.50; H3 2.34 -0.33 5.52; H4 1.40 -1.92 5.49; C5 0.22 -0.16 6.05; C6 -1.03 -0.82 5.75; H7 -1.96 -0.32 6.00; H8 -1.06 -1.91 5.77; C9 0.20 1.26 5.79; H10 -0.70 1.82 6.04; H11 1.13 1.82 5.84; C12 -0.10 -1.36 2.17; H13 -0.01 -2.42 2.42; C14 -1.33 -0.64 2.50; H15 -2.24 -1.21 2.72; C16 -1.39 0.81 2.38; H17 -2.28 1.32 2.74; C18 -0.10 1.49 2.51; H19 -0.07 2.56 2.73; C20 1.14 0.79 2.17; H21 2.10 1.24 2.42; C22 1.05 -0.59 1.65; H23 2.43 -1.38 1.84; Ru(s) -0.49 -1.32 0.00; Ru(s) -1.83 1.07 0.06; Ru(s) 0.91 1.10 0.00; Ru(s) 2.30 -1.31 0.16"}}, "notes": ["Ru(C6H6)(tmm)* is taken as it lands from the gas, with no full bond from its Ru to the slab. A form with one may be much lower, and may be the one in which it lands on another face.", "Whatever has over nine atoms other than H is in a wider cell than the rest. Each energy is taken against its own cell's clean slab.", "In RPBE the reactant lies above the free molecule at this structure, so that method's rates here mean little."], "doubts": ["Some of these results are doubtful; see the notes after them."], "notes_on_the_results": {"doubts": ["Ru(cyclo[CCHCHCHCHCH])(tmm)* has a ring that lies on the slab, and holds its Ru by only one carbon, so it's well on the way to splitting."]}, "run_times": ["a search for a fragment's poses with the learned potential PET-MAD (123 atoms): 1,322 s on 16 vCPUs (AMD EPYC).", "a search for a step's saddles with the learned potential PET-MAD (123 atoms): 1,390 s on 16 vCPUs (AMD EPYC).", "rev-vdW-DF2 search for a saddle and its ends in our DFT code, with the learned potential PET-MAD choosing the steps, 2 runs (123 atoms): 2,034 to 3,166 s each on 16 vCPUs (AMD EPYC).", "rev-vdW-DF2 relaxation of a slab in our DFT code (100 atoms): 82 s on 16 vCPUs (AMD EPYC).", "rev-vdW-DF2 single point on a slab in our DFT code, with a search for lower electronic states, 2 runs (100 atoms): 47 to 779 s each on 16 vCPUs (AMD EPYC).", "r²SCAN+rVV10 single point on a slab in our DFT code, with a search for lower electronic states, 2 runs (100 to 123 atoms): 266 to 682 s each on 16 vCPUs (AMD EPYC).", "optB88-vdW single point on a slab in our DFT code, with a search for lower electronic states, 2 runs (100 to 123 atoms): 78 to 202 s each on 16 vCPUs (AMD EPYC).", "RPBE single point on a slab in our DFT code, with a search for lower electronic states, 2 runs (100 to 123 atoms): 54 to 141 s each on 16 vCPUs (AMD EPYC).", "searches for saddles and their ends with a learned potential, and not DFT (123 atoms): 20 s on one shared H100.", "a run of our DFT code that needed more memory (123 atoms): 1,252 s on 16 vCPUs (AMD EPYC).", "rev-vdW-DF2 single point on a slab in our DFT code, with a search for lower electronic states (123 atoms): 582 s on 32 vCPUs (AMD EPYC).", "rev-vdW-DF2 force constants of an adsorbate by finite differences in our DFT code, 4 runs (123 atoms): 1,717 to 2,697 s each on 16 vCPUs (AMD EPYC)."]}